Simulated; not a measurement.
{"material": "monolayer PdS₂ on Cr(110)", "family": "contacts to monolayer semiconductors", "design": {"channel": "PdS2", "contact": "Cr", "face": null}, "system": "monolayer PdS₂ on Cr(110)", "channel": "PdS₂", "contact": "Cr", "contact_structure": "bcc", "contact_face": "(110)", "method": "One unstrained sheet on a slab of the contact, relaxed in r²SCAN+rVV10 by our DFT code, with 0.1 eV of Gaussian smearing, from a structure that the learned potential PET-MAD had chosen and relaxed. The free sheet's HSE06 band edges, with spin–orbit shifts from r²SCAN in VASP, are placed by the electrostatic potential at the sheet's innermost atoms. The values are the cells' weighted mean.", "check_against_measurements": {"summary": "Against published spectra of 18 monolayers on clean conductors (such as those of Bruix et al.), hole barriers were 0.20 eV off (root mean square, and 0.64 at worst), and the change from one channel to another 0.13 eV off, while three monolayer transistors' electron barriers (Xing et al. and Liu et al.) were 0.16 to 0.63 eV under the calculated ones. The change from one contact to another is much less sure: in those spectra it was 0.23 eV off, no better than predicting no change (0.20), and in devices, mostly of thicker flakes that were calculated as one sheet, it was 0.34 eV off against 0.42, a gain that rests on one laboratory's series, with only 5 of 14 large calculated changes measured at half their size or more. One more measured contact gave no result, as its relaxation didn't settle. A later comparison, with one spectrum each of MoSSe, WSSe, PtTe₂, phosphorene, arsenene and PbI₂ (such as that of Sakano et al.), was worse: their hole barriers were 0.38 eV off (0.73 for phosphorene), and a change of channel 0.41 eV, against 0.73 for predicting none. Beyond those, only the dichalcogenides of Mo and W, PtSe₂, InSe and GaSe were compared. The other properties, the metallic compounds and most of the other contacts weren't.", "properties": {"electron barrier": {"bar": "missed, with an error of 0.23 eV in a change of contact in spectra, against 0.20 for predicting no change, though it met the bar in devices and, over all the spectra, for a change of channel", "least_change_taken_as_resolved": "0.45 eV"}, "hole barrier": {"bar": "missed, with an error of 0.23 eV in a change of contact in spectra, against 0.20 for predicting no change, though it met the bar in devices and, over all the spectra, for a change of channel", "least_change_taken_as_resolved": "0.45 eV"}}, "failed": {"a barrier's change between two contacts, against spectra": "an error in a change of 0.23 eV, against a bar of 0.40 and 0.20 for predicting no change, though it beat that against devices"}}, "limits": "This is an ideal, clean and static contact to an undoped sheet, unlike a metal that is evaporated straight onto one. The free sheet's edges are moved rigidly, which leaves out the contact's screening of the gap and the mixing of their states. Barriers read from transistors can be far lower. Only pure Fe, Co and Ni have spin, and no charge density wave is looked for, though a contact's free top layer can relax into one. The sheet can shift one thin slab's work function by up to about 0.3 eV.", "caution": "Some of these results are doubtful; see the notes after them.", "definitions": "The electron barrier is the sheet's conduction edge less the Fermi level, and the hole barrier the Fermi level less its valence edge. The spacing is between the two facing planes of atoms. The work of separation parts the two without letting either relax.", "free_sheet": {"structure": "pentagonal", "lattice_A": [5.407, 5.526], "ionisation_energy_eV": 6.224, "electron_affinity_eV": 3.987}, "values": {"electron_barrier_eV": 1.46, "hole_barrier_eV": 0.777, "work_function_of_slab_underside_eV": 4.995, "vacuum_level_change_on_adding_sheet_eV": 0.383, "rigid_work_of_separation_J_per_m2": 6.035, "spacing_between_outer_planes_A": 1.7}, "cells": [{"contact_thickness": "5 planes", "contact_strains": [0.0158, -0.0212], "area_A2": 89.64, "weight": 0.5, "values": {"electron_barrier_eV": 1.456, "hole_barrier_eV": 0.781, "work_function_of_slab_underside_eV": 4.987, "vacuum_level_change_on_adding_sheet_eV": 0.385, "rigid_work_of_separation_J_per_m2": 6.049, "spacing_between_outer_planes_A": 1.7}, "largest_force_eV_per_A": 0.034, "structure_from_learned_potential": {"cell_A": [[0.0, 5.526, 0.0], [-16.221, 0.0, 0.0], [0.0, 0.0, 26.911]], "symbols": ["S", "S", "Pd", "Pd", "S", "S", "S", "S", "Pd", "Pd", "S", "S", "S", "S", "Pd", "Pd", "S", "S", "Cr", "Cr", "Cr", "Cr", "Cr", "Cr", "Cr", "Cr", "Cr", "Cr", "Cr", "Cr", "Cr", "Cr", "Cr", "Cr", "Cr", "Cr", "Cr", "Cr", "Cr", "Cr", "Cr", "Cr", "Cr", "Cr", "Cr", "Cr", "Cr", "Cr", "Cr", "Cr", "Cr", "Cr", "Cr", "Cr", "Cr", "Cr", "Cr", "Cr", "Cr", "Cr", "Cr", "Cr", "Cr", "Cr", "Cr", "Cr", "Cr", "Cr", "Cr", "Cr", "Cr", "Cr", "Cr", "Cr", "Cr", "Cr", "Cr", "Cr", "Cr", "Cr", "Cr", "Cr", "Cr", "Cr", "Cr", "Cr", "Cr", "Cr", "Cr", "Cr", "Cr", "Cr", "Cr", "Cr", "Cr", "Cr", "Cr", "Cr"], "positions_A": [[-12.329, 3.919, 18.881], [-11.26, 6.959, 16.609], [-10.835, 4.757, 17.337], [-5.465, 7.936, 17.248], [-8.758, 9.396, 16.581], [-6.533, 5.753, 16.566], [-5.094, 4.356, 19.013], [-4.434, 6.318, 18.814], [-3.392, 4.713, 17.394], [-1.223, 7.13, 18.508], [-2.416, 8.263, 16.648], [-1.311, 5.636, 16.65], [-0.343, 3.43, 19.904], [-0.199, 5.553, 19.911], [1.372, 4.357, 18.603], [2.996, 7.86, 17.5], [0.978, 8.508, 16.571], [2.084, 5.631, 16.621], [-2.062, 4.178, 14.956], [-0.143, 2.776, 14.766], [-6.011, 4.11, 14.977], [-4.085, 2.749, 14.986], [-2.055, 1.347, 14.894], [0.075, 0.025, 14.897], [-10.206, 4.1, 14.83], [-8.115, 2.645, 14.858], [-6.054, 1.418, 14.812], [-4.096, -0.025, 14.837], [-14.173, 4.152, 14.887], [-12.113, 2.801, 14.921], [-10.023, 1.344, 14.775], [-8.15, -0.09, 15.026], [-14.239, 1.504, 14.933], [-12.21, -0.011, 15.093], [-2.028, 0.0, 12.924], [0.0, 4.145, 12.924], [-6.083, 0.0, 12.924], [-4.055, 4.145, 12.924], [-2.028, 2.763, 12.924], [0.0, 1.382, 12.924], [-10.138, 0.0, 12.924], [-8.11, 4.145, 12.924], [-6.083, 2.763, 12.924], [-4.055, 1.382, 12.924], [-14.193, 0.0, 12.924], [-12.166, 4.145, 12.924], [-10.138, 2.763, 12.924], [-8.11, 1.382, 12.924], [-14.193, 2.763, 12.924], [-12.166, 1.382, 12.924], [-2.028, 1.382, 10.906], [0.0, 0.0, 10.906], [-6.083, 1.382, 10.906], [-4.055, 0.0, 10.906], [-2.028, 4.145, 10.906], [0.0, 2.763, 10.906], [-10.138, 1.382, 10.906], [-8.11, 0.0, 10.906], [-6.083, 4.145, 10.906], [-4.055, 2.763, 10.906], [-14.193, 1.382, 10.906], [-12.166, 0.0, 10.906], [-10.138, 4.145, 10.906], [-8.11, 2.763, 10.906], [-14.193, 4.145, 10.906], [-12.166, 2.763, 10.906], [-2.028, 2.763, 8.904], [0.0, 1.382, 8.904], [-6.083, 2.763, 8.904], [-4.055, 1.382, 8.904], [-2.028, 0.0, 8.904], [0.0, 4.145, 8.904], [-10.138, 2.763, 8.904], [-8.11, 1.382, 8.904], [-6.083, 0.0, 8.904], [-4.055, 4.145, 8.904], [-14.193, 2.763, 8.904], [-12.166, 1.382, 8.904], [-10.138, 0.0, 8.904], [-8.11, 4.145, 8.904], [-14.193, 0.0, 8.904], [-12.166, 4.145, 8.904], [-2.028, 4.145, 7.0], [0.0, 2.763, 7.0], [-6.083, 4.145, 7.0], [-4.055, 2.763, 7.0], [-2.028, 1.382, 7.0], [0.0, 0.0, 7.0], [-10.138, 4.145, 7.0], [-8.11, 2.763, 7.0], [-6.083, 1.382, 7.0], [-4.055, 0.0, 7.0], [-14.193, 4.145, 7.0], [-12.166, 2.763, 7.0], [-10.138, 1.382, 7.0], [-8.11, 0.0, 7.0], [-14.193, 1.382, 7.0], [-12.166, 0.0, 7.0]]}, "structure_after_dft": {"cell_A": [[0.0, 5.526, 0.0], [-16.221, 0.0, 0.0], [0.0, 0.0, 26.911]], "symbols": ["S", "S", "Pd", "Pd", "S", "S", "S", "S", "Pd", "Pd", "S", "S", "S", "S", "Pd", "Pd", "S", "S", "Cr", "Cr", "Cr", "Cr", "Cr", "Cr", "Cr", "Cr", "Cr", "Cr", "Cr", "Cr", "Cr", "Cr", "Cr", "Cr", "Cr", "Cr", "Cr", "Cr", "Cr", "Cr", "Cr", "Cr", "Cr", "Cr", "Cr", "Cr", "Cr", "Cr", "Cr", "Cr", "Cr", "Cr", "Cr", "Cr", "Cr", "Cr", "Cr", "Cr", "Cr", "Cr", "Cr", "Cr", "Cr", "Cr", "Cr", "Cr", "Cr", "Cr", "Cr", "Cr", "Cr", "Cr", "Cr", "Cr", "Cr", "Cr", "Cr", "Cr", "Cr", "Cr", "Cr", "Cr", "Cr", "Cr", "Cr", "Cr", "Cr", "Cr", "Cr", "Cr", "Cr", "Cr", "Cr", "Cr", "Cr", "Cr", "Cr", "Cr"], "positions_A": [[-12.524, 3.325, 19.062], [-10.845, 6.318, 16.847], [-11.253, 4.029, 17.214], [-5.936, 8.217, 17.002], [-8.835, 9.424, 16.593], [-6.239, 5.701, 16.52], [-4.96, 3.751, 18.882], [-4.548, 5.716, 19.174], [-3.252, 4.674, 17.512], [-0.454, 6.428, 18.797], [-2.598, 8.161, 16.607], [-1.277, 5.601, 16.693], [-1.036, 2.948, 19.638], [0.116, 4.572, 20.073], [1.423, 3.132, 18.847], [3.362, 7.37, 17.282], [1.19, 8.3, 16.514], [2.076, 5.455, 16.589], [-2.06, 4.131, 14.964], [-0.106, 2.745, 14.77], [-6.03, 4.119, 14.862], [-4.087, 2.74, 14.918], [-2.024, 1.306, 14.886], [0.068, -0.023, 14.891], [-10.174, 4.121, 14.796], [-8.078, 2.713, 14.882], [-6.083, 1.423, 14.764], [-4.132, -0.033, 14.916], [-14.184, 4.091, 14.873], [-12.094, 2.791, 14.875], [-10.085, 1.365, 14.847], [-8.097, -0.016, 14.996], [-14.204, 1.396, 14.881], [-12.175, 0.031, 15.061], [-2.028, 0.0, 12.908], [0.0, 4.145, 12.908], [-6.083, 0.0, 12.908], [-4.055, 4.145, 12.908], [-2.028, 2.763, 12.908], [0.0, 1.382, 12.908], [-10.138, 0.0, 12.908], [-8.11, 4.145, 12.908], [-6.083, 2.763, 12.908], [-4.055, 1.382, 12.908], [-14.193, 0.0, 12.908], [-12.166, 4.145, 12.908], [-10.138, 2.763, 12.908], [-8.11, 1.382, 12.908], [-14.193, 2.763, 12.908], [-12.166, 1.382, 12.908], [-2.028, 1.382, 10.914], [0.0, 0.0, 10.914], [-6.083, 1.382, 10.914], [-4.055, 0.0, 10.914], [-2.028, 4.145, 10.914], [0.0, 2.763, 10.914], [-10.138, 1.382, 10.914], [-8.11, 0.0, 10.914], [-6.083, 4.145, 10.914], [-4.055, 2.763, 10.914], [-14.193, 1.382, 10.914], [-12.166, 0.0, 10.914], [-10.138, 4.145, 10.914], [-8.11, 2.763, 10.914], [-14.193, 4.145, 10.914], [-12.166, 2.763, 10.914], [-2.028, 2.763, 8.902], [0.0, 1.382, 8.902], [-6.083, 2.763, 8.902], [-4.055, 1.382, 8.902], [-2.028, 0.0, 8.902], [0.0, 4.145, 8.902], [-10.138, 2.763, 8.902], [-8.11, 1.382, 8.902], [-6.083, 0.0, 8.902], [-4.055, 4.145, 8.902], [-14.193, 2.763, 8.902], [-12.166, 1.382, 8.902], [-10.138, 0.0, 8.902], [-8.11, 4.145, 8.902], [-14.193, 0.0, 8.902], [-12.166, 4.145, 8.902], [-2.028, 4.145, 6.997], [0.0, 2.763, 6.997], [-6.083, 4.145, 6.997], [-4.055, 2.763, 6.997], [-2.028, 1.382, 6.997], [0.0, 0.0, 6.997], [-10.138, 4.145, 6.997], [-8.11, 2.763, 6.997], [-6.083, 1.382, 6.997], [-4.055, 0.0, 6.997], [-14.193, 4.145, 6.997], [-12.166, 2.763, 6.997], [-10.138, 1.382, 6.997], [-8.11, 0.0, 6.997], [-14.193, 1.382, 6.997], [-12.166, 0.0, 6.997]]}}, {"contact_thickness": "6 planes", "contact_strains": [0.0158, -0.0212], "area_A2": 89.64, "weight": 0.5, "values": {"electron_barrier_eV": 1.463, "hole_barrier_eV": 0.774, "work_function_of_slab_underside_eV": 5.002, "vacuum_level_change_on_adding_sheet_eV": 0.38, "rigid_work_of_separation_J_per_m2": 6.021, "spacing_between_outer_planes_A": 1.701}, "largest_force_eV_per_A": 0.034, "structure_from_learned_potential": {"cell_A": [[0.0, 5.526, 0.0], [-16.221, 0.0, 0.0], [0.0, 0.0, 28.884]], "symbols": ["S", "S", "Pd", "Pd", "S", "S", "S", "S", "Pd", "Pd", "S", "S", "S", "S", "Pd", "Pd", "S", "S", "Cr", "Cr", "Cr", "Cr", "Cr", "Cr", "Cr", "Cr", "Cr", "Cr", "Cr", "Cr", "Cr", "Cr", "Cr", "Cr", "Cr", "Cr", "Cr", "Cr", "Cr", "Cr", "Cr", "Cr", "Cr", "Cr", "Cr", "Cr", "Cr", "Cr", "Cr", "Cr", "Cr", "Cr", "Cr", "Cr", "Cr", "Cr", "Cr", "Cr", "Cr", "Cr", "Cr", "Cr", "Cr", "Cr", "Cr", "Cr", "Cr", "Cr", "Cr", "Cr", "Cr", "Cr", "Cr", "Cr", "Cr", "Cr", "Cr", "Cr", "Cr", "Cr", "Cr", "Cr", "Cr", "Cr", "Cr", "Cr", "Cr", "Cr", "Cr", "Cr", "Cr", "Cr", "Cr", "Cr", "Cr", "Cr", "Cr", "Cr", "Cr", "Cr", "Cr", "Cr", "Cr", "Cr", "Cr", "Cr", "Cr", "Cr", "Cr", "Cr", "Cr", "Cr", "Cr", "Cr"], "positions_A": [[-12.183, 3.941, 20.722], [-11.2, 6.932, 18.782], [-10.63, 4.824, 19.24], [-5.481, 7.906, 19.25], [-8.79, 9.148, 18.609], [-6.588, 5.706, 18.556], [-5.137, 4.326, 20.962], [-4.463, 6.306, 20.779], [-3.4, 4.672, 19.416], [-1.325, 7.166, 20.447], [-2.41, 8.234, 18.608], [-1.326, 5.605, 18.632], [-0.446, 3.549, 21.859], [-0.266, 5.664, 21.884], [1.111, 4.45, 20.432], [3.046, 7.82, 19.448], [1.018, 8.472, 18.569], [2.136, 5.587, 18.59], [-2.06, 4.168, 16.944], [-0.123, 2.783, 16.787], [-6.018, 4.125, 16.953], [-4.085, 2.743, 16.961], [-2.052, 1.347, 16.874], [0.069, 0.037, 16.869], [-10.205, 4.073, 16.818], [-8.052, 2.642, 16.802], [-6.054, 1.402, 16.82], [-4.096, -0.021, 16.847], [-14.18, 4.19, 16.872], [-12.145, 2.797, 16.899], [-10.082, 1.319, 16.868], [-8.189, -0.111, 17.023], [-14.219, 1.522, 16.931], [-12.119, 0.042, 17.128], [-2.028, 0.0, 14.932], [0.0, 4.145, 14.932], [-6.083, 0.0, 14.932], [-4.055, 4.145, 14.932], [-2.028, 2.763, 14.932], [0.0, 1.382, 14.932], [-10.138, 0.0, 14.932], [-8.11, 4.145, 14.932], [-6.083, 2.763, 14.932], [-4.055, 1.382, 14.932], [-14.193, 0.0, 14.932], [-12.166, 4.145, 14.932], [-10.138, 2.763, 14.932], [-8.11, 1.382, 14.932], [-14.193, 2.763, 14.932], [-12.166, 1.382, 14.932], [-2.028, 1.382, 12.913], [0.0, 0.0, 12.913], [-6.083, 1.382, 12.913], [-4.055, 0.0, 12.913], [-2.028, 4.145, 12.913], [0.0, 2.763, 12.913], [-10.138, 1.382, 12.913], [-8.11, 0.0, 12.913], [-6.083, 4.145, 12.913], [-4.055, 2.763, 12.913], [-14.193, 1.382, 12.913], [-12.166, 0.0, 12.913], [-10.138, 4.145, 12.913], [-8.11, 2.763, 12.913], [-14.193, 4.145, 12.913], [-12.166, 2.763, 12.913], [-2.028, 2.763, 10.902], [0.0, 1.382, 10.902], [-6.083, 2.763, 10.902], [-4.055, 1.382, 10.902], [-2.028, 0.0, 10.902], [0.0, 4.145, 10.902], [-10.138, 2.763, 10.902], [-8.11, 1.382, 10.902], [-6.083, 0.0, 10.902], [-4.055, 4.145, 10.902], [-14.193, 2.763, 10.902], [-12.166, 1.382, 10.902], [-10.138, 0.0, 10.902], [-8.11, 4.145, 10.902], [-14.193, 0.0, 10.902], [-12.166, 4.145, 10.902], [-2.028, 4.145, 8.898], [0.0, 2.763, 8.898], [-6.083, 4.145, 8.898], [-4.055, 2.763, 8.898], [-2.028, 1.382, 8.898], [0.0, 0.0, 8.898], [-10.138, 4.145, 8.898], [-8.11, 2.763, 8.898], [-6.083, 1.382, 8.898], [-4.055, 0.0, 8.898], [-14.193, 4.145, 8.898], [-12.166, 2.763, 8.898], [-10.138, 1.382, 8.898], [-8.11, 0.0, 8.898], [-14.193, 1.382, 8.898], [-12.166, 0.0, 8.898], [-2.028, 0.0, 7.0], [0.0, 4.145, 7.0], [-6.083, 0.0, 7.0], [-4.055, 4.145, 7.0], [-2.028, 2.763, 7.0], [0.0, 1.382, 7.0], [-10.138, 0.0, 7.0], [-8.11, 4.145, 7.0], [-6.083, 2.763, 7.0], [-4.055, 1.382, 7.0], [-14.193, 0.0, 7.0], [-12.166, 4.145, 7.0], [-10.138, 2.763, 7.0], [-8.11, 1.382, 7.0], [-14.193, 2.763, 7.0], [-12.166, 1.382, 7.0]]}, "structure_after_dft": {"cell_A": [[0.0, 5.526, 0.0], [-16.221, 0.0, 0.0], [0.0, 0.0, 28.884]], "symbols": ["S", "S", "Pd", "Pd", "S", "S", "S", "S", "Pd", "Pd", "S", "S", "S", "S", "Pd", "Pd", "S", "S", "Cr", "Cr", "Cr", "Cr", "Cr", "Cr", "Cr", "Cr", "Cr", "Cr", "Cr", "Cr", "Cr", "Cr", "Cr", "Cr", "Cr", "Cr", "Cr", "Cr", "Cr", "Cr", "Cr", "Cr", "Cr", "Cr", "Cr", "Cr", "Cr", "Cr", "Cr", "Cr", "Cr", "Cr", "Cr", "Cr", "Cr", "Cr", "Cr", "Cr", "Cr", "Cr", "Cr", "Cr", "Cr", "Cr", "Cr", "Cr", "Cr", "Cr", "Cr", "Cr", "Cr", "Cr", "Cr", "Cr", "Cr", "Cr", "Cr", "Cr", "Cr", "Cr", "Cr", "Cr", "Cr", "Cr", "Cr", "Cr", "Cr", "Cr", "Cr", "Cr", "Cr", "Cr", "Cr", "Cr", "Cr", "Cr", "Cr", "Cr", "Cr", "Cr", "Cr", "Cr", "Cr", "Cr", "Cr", "Cr", "Cr", "Cr", "Cr", "Cr", "Cr", "Cr", "Cr", "Cr"], "positions_A": [[-12.539, 3.335, 21.048], [-10.85, 6.326, 18.839], [-11.253, 4.035, 19.207], [-5.953, 8.236, 18.984], [-8.83, 9.437, 18.593], [-6.22, 5.699, 18.517], [-4.953, 3.721, 20.886], [-4.529, 5.682, 21.199], [-3.261, 4.663, 19.508], [-0.458, 6.392, 20.8], [-2.586, 8.163, 18.602], [-1.284, 5.598, 18.684], [-1.034, 2.92, 21.617], [0.103, 4.543, 22.097], [1.406, 3.128, 20.836], [3.356, 7.372, 19.274], [1.186, 8.305, 18.508], [2.065, 5.46, 18.578], [-2.063, 4.135, 16.954], [-0.108, 2.744, 16.767], [-6.032, 4.127, 16.849], [-4.084, 2.743, 16.914], [-2.027, 1.309, 16.876], [0.069, -0.023, 16.888], [-10.17, 4.122, 16.794], [-8.08, 2.719, 16.877], [-6.085, 1.43, 16.76], [-4.137, -0.029, 16.909], [-14.178, 4.091, 16.864], [-12.09, 2.792, 16.875], [-10.085, 1.368, 16.838], [-8.092, -0.013, 16.988], [-14.206, 1.405, 16.869], [-12.178, 0.03, 17.052], [-2.028, 0.0, 14.899], [0.0, 4.145, 14.899], [-6.083, 0.0, 14.899], [-4.055, 4.145, 14.899], [-2.028, 2.763, 14.899], [0.0, 1.382, 14.899], [-10.138, 0.0, 14.899], [-8.11, 4.145, 14.899], [-6.083, 2.763, 14.899], [-4.055, 1.382, 14.899], [-14.193, 0.0, 14.899], [-12.166, 4.145, 14.899], [-10.138, 2.763, 14.899], [-8.11, 1.382, 14.899], [-14.193, 2.763, 14.899], [-12.166, 1.382, 14.899], [-2.028, 1.382, 12.905], [0.0, 0.0, 12.905], [-6.083, 1.382, 12.905], [-4.055, 0.0, 12.905], [-2.028, 4.145, 12.905], [0.0, 2.763, 12.905], [-10.138, 1.382, 12.905], [-8.11, 0.0, 12.905], [-6.083, 4.145, 12.905], [-4.055, 2.763, 12.905], [-14.193, 1.382, 12.905], [-12.166, 0.0, 12.905], [-10.138, 4.145, 12.905], [-8.11, 2.763, 12.905], [-14.193, 4.145, 12.905], [-12.166, 2.763, 12.905], [-2.028, 2.763, 10.908], [0.0, 1.382, 10.908], [-6.083, 2.763, 10.908], [-4.055, 1.382, 10.908], [-2.028, 0.0, 10.908], [0.0, 4.145, 10.908], [-10.138, 2.763, 10.908], [-8.11, 1.382, 10.908], [-6.083, 0.0, 10.908], [-4.055, 4.145, 10.908], [-14.193, 2.763, 10.908], [-12.166, 1.382, 10.908], [-10.138, 0.0, 10.908], [-8.11, 4.145, 10.908], [-14.193, 0.0, 10.908], [-12.166, 4.145, 10.908], [-2.028, 4.145, 8.897], [0.0, 2.763, 8.897], [-6.083, 4.145, 8.897], [-4.055, 2.763, 8.897], [-2.028, 1.382, 8.897], [0.0, 0.0, 8.897], [-10.138, 4.145, 8.897], [-8.11, 2.763, 8.897], [-6.083, 1.382, 8.897], [-4.055, 0.0, 8.897], [-14.193, 4.145, 8.897], [-12.166, 2.763, 8.897], [-10.138, 1.382, 8.897], [-8.11, 0.0, 8.897], [-14.193, 1.382, 8.897], [-12.166, 0.0, 8.897], [-2.028, 0.0, 6.993], [0.0, 4.145, 6.993], [-6.083, 0.0, 6.993], [-4.055, 4.145, 6.993], [-2.028, 2.763, 6.993], [0.0, 1.382, 6.993], [-10.138, 0.0, 6.993], [-8.11, 4.145, 6.993], [-6.083, 2.763, 6.993], [-4.055, 1.382, 6.993], [-14.193, 0.0, 6.993], [-12.166, 4.145, 6.993], [-10.138, 2.763, 6.993], [-8.11, 1.382, 6.993], [-14.193, 2.763, 6.993], [-12.166, 1.382, 6.993]]}}], "notes_on_the_results": {"notes": ["a bond in the sheet has changed by over 10%, so the barriers only say where the free sheet's edges would lie"]}, "run_times": ["starting structure from the learned potential PET-MAD, 2 runs (98 to 114 atoms): 138 to 162 s each on 16 vCPUs (AMD EPYC).", "r²SCAN+rVV10 relaxation in our DFT code, 4 runs (98 to 114 atoms): 436 to 3,236 s each on 60 vCPUs (AMD EPYC, Intel Xeon).", "r²SCAN+rVV10 single point in our DFT code, 2 runs (98 to 114 atoms): 145 to 193 s each on 60 vCPUs (AMD EPYC).", "r²SCAN+rVV10 single points on the whole and its two parts in our DFT code, 2 runs (98 to 114 atoms): 228 to 348 s each on 60 vCPUs (AMD EPYC)."]}